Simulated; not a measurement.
{"material": "A free film of rutile (P4₂/mnm) SnO2 with (001) faces, 8 layers of cations thick, at its crystal's own lattice, bare", "series": ["A free film of rutile (P4₂/mnm) SnO2 with (001) faces, at its crystal's own lattice, bare. What changes is the thickness."], "method": "Plane-wave PAW DFT in VASP 6.6.1, with static nuclei and a 600 eV cutoff, on a neutral periodic film of Sn8O16 with 14 Å of vacuum and a dipole correction. It was cut from the crystal's r²SCAN+rVV10 structure (indexed on a cell of 4.748, 4.748 and 3.201 Å at 90.0°, 90.0° and 90.0°), with a face of 4.748 × 4.748 Å at 90.0°. Energies are on a 2×4 k-mesh that is shifted off Γ. Levels are on a 4×4 one with Γ, which can miss a band's edge, and so are HSE06's energies, as differences from r²SCAN+rVV10's. One-shot HSE06 is HSE06's energy and levels on r²SCAN+rVV10's orbitals, without self-consistency. There is no vibrational energy, substrate or electrode. The learned potential PET-MAD, with an electrostatic term of ours, relaxed 165 arrangements of a face on 1 cut between the layers of cations, with the inside held, and then 10 whole films. With its steps, r²SCAN+rVV10 relaxed 1 structure. No larger cell was searched, and no other phase unless the film fell into it. Every atom was free, with no symmetry. The other functionals' values are single points on that structure and on its crystal's. By our own marks, a film keeps its phase if at most a twentieth of its middle layers' bonds break, as few are new, and as vectors they lie within 0.35 Å of the crystal's on average. A bond that moves by over 1.2 Å counts as broken.", "known_errors": ["r²SCAN+rVV10's bare surface energies, as means over Wulff shapes, against 17 measured on oxides, nearly all by calorimetry on powders: 28% off on average (our mark is 25%), and 7 are too large in size; the changes between them are 79% off (mark 50%), and 37 of 49 go the right way. This missed our marks. The measurements disagree too: monoclinic ZrO2 has 3.45 J/m² by its heat of solution (Radha et al., 2009), and 1.93 by that of adsorbing water (Drazin and Castro, 2015).", "r²SCAN+rVV10's shifts of the outer atoms, against 18 from diffraction on TiO2, Al2O3, MgO and ZnO: 64% off on average (our mark is 40%), and 12 are too large in size; 16 of 18 have the right sign. This missed our marks.", "The crystals' ionisation energies in HSE06, one-shot or self-consistent, against 9 from photoemission on oxides and GaN: 7% off on average (our mark is 10%), and 3 are too large in size; the changes between them are 71% off (mark 50%), and 24 of 27 go the right way. This missed our marks.", "A search with twice the effort, from another seed, found a lower form, by over 0.02 J/m², in 0 of 40 bare films that keep their phase. The largest gain was 0.00 J/m², or 0% of their mean surface energy.", "The records give the forms so found, but a film with no such start may have missed as much.", "In PBEsol, Quantum ESPRESSO's energies for each area differ from VASP's by 1.1% on average, in 82 of our bare films.", "On average over the 16 of our bare SnO2 films that had both, one-shot HSE06 differs from self-consistent HSE06 by 1.1% in the energy for each area, +0.05 eV (+0.6%) in the ionisation energy and +0.01 eV (+0.5%) in the gap."], "thickness_at_the_crystal's_density_nm": 1.28, "r²SCAN+rVV10_phase": "Of the 36 bonds that its middle has as cut, it has broken 0, and it has made 0 new. As vectors they lie 0.09 Å from the crystal's. The coordination there is 6.0. So it keeps its phase.", "energies": {"about": "The film's energy over that of its crystal, for the area of its two faces, so it's their mean.", "surface_energy_J_per_m2": {"r²SCAN+rVV10": 2.336, "r²SCAN": 2.129, "PBEsol": 1.971, "LDA": 2.226, "one-shot HSE06": 2.041, "spread_as_percent_of_the_main_value": 16}, "the_compound's_usual_phase": "rutile (P4₂/mnm)", "the_film's_energy_over_that_phase's_crystal_meV_per_cation": {"r²SCAN+rVV10": 821.6, "r²SCAN": 748.9, "PBEsol": 693.3, "LDA": 782.9, "one-shot HSE06": 717.8}}, "r²SCAN+rVV10_stress": {"about": "The film's stress beyond its crystal's, as the mean of its two faces. It's positive where a face would shrink, and x is along the cell's first axis.", "surface_stress_N_per_m": {"xx": 2.65, "yy": 2.65, "xy": 0.0}}, "levels_eV": {"the_top's_vacuum_over_the_bottom's": {"r²SCAN+rVV10": 0.0, "r²SCAN": 0.0, "PBEsol": 0.0, "LDA": 0.0}, "about_the_edges": "Against the vacuum beside each face. The film's own edges are its last filled and first empty levels, wherever in the film they lie. The crystal's edges are those of the bulk, placed by the mean potential at the middle layers' cations, so they leave out surface states and confinement.", "the_film's_own_edges": {"r²SCAN+rVV10": {"top": {"ionisation_energy": 6.71, "electron_affinity": 5.53}, "bottom": {"ionisation_energy": 6.72, "electron_affinity": 5.53}, "gap": 1.18}, "one-shot HSE06": {"top": {"ionisation_energy": 7.6, "electron_affinity": 5.29}, "bottom": {"ionisation_energy": 7.6, "electron_affinity": 5.29}, "gap": 2.31}}, "the_crystal's_edges": {"r²SCAN+rVV10": {"top": {"ionisation_energy": 6.69, "electron_affinity": 4.91}, "bottom": {"ionisation_energy": 6.69, "electron_affinity": 4.91}, "gap": 1.78}, "one-shot HSE06": {"top": {"ionisation_energy": 7.56, "electron_affinity": 4.69}, "bottom": {"ionisation_energy": 7.56, "electron_affinity": 4.69}, "gap": 2.87}}}, "r²SCAN+rVV10_structure": {"about": "Coordinations are Hoppe's effective ones, with their weighted bond lengths. An anion's charge is Bader's, with its hydrogens'. A face's anions are those down to 1.2 Å under its outer layer of cations.", "space_group_within_0.05_A": "P-42_1m", "its_cut_leaves_two_like_faces": true, "the_crystal": {"coordination": 6.0, "bond_A": 2.061, "bader_charge_e": 2.6, "anions": ["4 O on 3 cations at 2.06 Å, -1.30 e"]}, "layers_of_cations_from_the_top": {"coordination": [4.0, 5.9, 6.0, 6.0, 6.0, 6.0, 5.9, 4.0], "bond_A": [1.975, 2.087, 2.06, 2.064, 2.064, 2.06, 2.087, 1.975], "bader_charge_e": [2.35, 2.58, 2.59, 2.6, 2.6, 2.59, 2.58, 2.35]}, "spacings_between_them_A": [1.255, 1.83, 1.453, 1.732, 1.453, 1.83, 1.255], "their_changes_from_the_crystal's_percent": [-21.6, 14.3, -9.2, 8.2, -9.2, 14.3, -21.6], "each_face's_anions_and_any_foreign_ones_inside": {"top": ["2 O on 2 cations at 2.04 Å, -1.17 e"], "bottom": ["2 O on 2 cations at 2.04 Å, -1.17 e"]}, "cell_A": [[4.748, 0.0, 0.0], [0.0, 4.748, 0.0], [0.0, 0.0, 25.4]], "fractional_positions": {"O": "0.2171 0.7897 0.7248; 0.7926 0.2143 0.7248; 0.3047 0.3017 0.6545; 0.7044 0.7018 0.6545; 0.8101 0.1963 0.5966; 0.1989 0.8072 0.5966; 0.3097 0.3068 0.5299; 0.6992 0.6966 0.5299; 0.1992 0.8069 0.4701; 0.8097 0.1966 0.4701; 0.6989 0.6962 0.4034; 0.3100 0.3072 0.4034; 0.2044 0.8018 0.3455; 0.8046 0.2017 0.3455; 0.7169 0.7139 0.2752; 0.2923 0.2894 0.2752", "Sn": "0.5046 0.5017 0.7127; 0.0045 0.0017 0.6633; 0.5044 0.5017 0.5913; 0.0044 0.0017 0.5341; 0.5043 0.5017 0.4659; 0.0044 0.0017 0.4087; 0.5044 0.5017 0.3367; 0.0045 0.0017 0.2873"}}, "run_times": ["a crystal's r²SCAN+rVV10 relaxation in VASP, with steps from PET-MAD (6 atoms): 398 s on 16 vCPUs (AMD EPYC).", "a search of the faces with the learned potential PET-MAD, 2 runs (24 atoms): 64 to 102 s each on 16 vCPUs (AMD EPYC, Intel Xeon).", "a film's r²SCAN+rVV10 relaxation in VASP, with steps from PET-MAD (24 atoms): 522 s on 16 vCPUs (AMD EPYC).", "a film's single points in VASP, in r²SCAN+rVV10, r²SCAN, PBEsol and the LDA, with Bader's charges by critic2 (24 atoms): 818 s on 16 vCPUs (AMD EPYC).", "a film's one-shot HSE06 single point in VASP, after one in r²SCAN+rVV10 (24 atoms): 612 s on 16 vCPUs (AMD EPYC).", "a crystal's single points in VASP, in r²SCAN+rVV10, r²SCAN, PBEsol and the LDA, with Bader's charges by critic2 (6 atoms): 355 s on 8 vCPUs (AMD EPYC).", "a crystal's one-shot HSE06 single point in VASP, after one in r²SCAN+rVV10 (6 atoms): 417 s on 8 vCPUs (AMD EPYC).", "a crystal's single points in VASP, in r²SCAN+rVV10, r²SCAN, PBEsol and the LDA, with Bader's charges by critic2 (6 atoms): 265 s on 16 vCPUs (Intel Xeon).", "a crystal's one-shot HSE06 single point in VASP, after one in r²SCAN+rVV10 (6 atoms): 343 s on 16 vCPUs (AMD EPYC)."]}